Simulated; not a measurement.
{"formula": "PdO2", "space_group": "Pnnm", "property": "effective masses", "method": {"name": "r²SCAN without spin–orbit coupling or phonons, as the bare bands' conductivity masses, averaged over each edge's carriers at 300 K", "program": "The DFT code and BoltzTraP2 26.3.1"}, "notes": ["A carrier's mass is the harmonic mean over directions.", "The distance to the next band is the least at one k-point, among the states within 0.1 eV of the edge.", "Coordinates of k are in the reciprocal axes of the conventional cell."], "caution": "Some of these results are doubtful; see the notes after them.", "values": {"electron_mass_mₑ": 1.8, "electron_masses_by_direction_mₑ": {"along b": 1.2, "along c": 2.0, "along a": 2.8}, "electron_density_of_states_mass_mₑ": 4.7, "effective_density_of_conduction_states_at_300_K_per_cm3": 2.6e+20, "conduction_bottom_at": "near k = (0, 0.44, 0.39)", "distance_to_the_next_conduction_band_eV": 0.0, "hole_mass_mₑ": 1.5, "hole_masses_by_direction_mₑ": {"along b": 0.79, "along c": 2.6, "along a": 2.6}, "hole_density_of_states_mass_mₑ": 2.7, "effective_density_of_valence_states_at_300_K_per_cm3": 1.1e+20, "valence_top_at": "near k = (0, 0, 0.42)", "distance_to_the_next_valence_band_eV": 0.0}, "structure": {"cell": {"a": 4.499, "b": 4.507, "c": 3.092}, "sites": [["Pd", "2a", 0, 0, 0], ["O", "4g", 0.3599, 0.2576, 0]], "relaxed_in": "r²SCAN", "starting_structure": "a calculated one from the Open Quantum Materials Database"}, "ground_state": {"method": "r²SCAN", "program": "dft", "energy_above_hull_meV_per_atom": 0, "magnetic_order": "none"}, "notes_on_the_results": {"notes": ["HSE06 puts the conduction bottom at Γ, so the electrons' masses may differ from these.", "The gap of these bands, 0.43 eV, is well under HSE06's with spin–orbit coupling, 1.41, so their edges may be other states than the real ones, or have other shapes.", "The remaining notes are on the crystal's structure and ground state.", "In r²SCAN, a gap as narrow as this crystal's is often half the real one, or less."], "on_the_method": {"known_error": "These bands' gap is far from HSE06's, which our tests don't cover, and a light band's mass can then be off by a factor of two or more."}}, "run_times": {"this_property": ["r²SCAN single point with band energies, 6 runs (6 atoms, 350 k-points): from 7 s (bands at 2 k-points) to 12 s (bands at 320 k-points) on 4 vCPUs (AMD EPYC), summing to 56 s.", "BoltzTraP2, band interpolation and Boltzmann transport (6 atoms, 4 bands, 643 irreducible k-points): 12 s on 4 vCPUs (AMD EPYC).", "Together these used 4.5 vCPU-minutes."]}}